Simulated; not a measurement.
{"formula": "CuBSeS", "space_group": "Cc", "property": "point defect", "of": {"defect": "Mn on Cu's site"}, "method": {"name": "HSE06 supercell at one k-point, with the atoms held where r²SCAN left them after a search in PBEsol, and corrected for its size", "program": "VASP 6.6.1, with our DFT code for the band gap and the permittivities, and pydefect 0.10.1 for the correction", "known_error": "Twelve levels of V to Ni in five semiconductors, none an oxide or halide, lay 0.2 eV too near the valence band on average and up to 0.75."}, "notes": ["Charges from +4 to −4 were calculated, in a supercell of 64 atoms whose images lie 10.3 Å apart. There, at one mean-value k-point, away from Γ, VASP relaxed 52 defect structures with PBEsol, and then, with r²SCAN, the best at each charge that the defect held. A relaxation stops, often at its first step in the second functional, once it is predicted to gain under 4 meV more in the first or 8 meV in the second, and that gain is counted. One that runs out of steps may have up to 50 meV left. The size correction (after Kumagai and Oba) uses a static permittivity of 9.3 to 9.8 by axis.", "Only the nearest neighbours are listed, so longer bonds may be left out.", "The remaining notes are on the crystal's structure and ground state.", "r²SCAN puts Cu's and Ag's filled d levels too high, so such a compound's gap is typically 0.6 to 1.1 eV too narrow, and can close."], "caution": "Some of these results are doubtful; see the notes after them.", "structure": {"cell": {"a": 7.272, "b": 7.272, "c": 5.846, "beta": 127.08}, "sites": [["Cu", "4a", 0, 0.137, 0], ["B", "4a", 0.0228, 0.385, 0.5011], ["Se", "4a", 0.165, 0.1479, 0.7502], ["S", "4a", 0.1161, 0.4019, 0.2516]], "relaxed_in": "r²SCAN", "starting_structure": "a calculated one from the Open Quantum Materials Database"}, "values": {"host_band_gap_eV": 2.37, "stable_charges": [1, 0], "further_charges_may_be_stable": true, "transition_levels": [{"charges": "+1/0", "above_valence_band_eV": 1.93, "below_conduction_band_eV": 0.44}]}, "ground_state": {"method": "r²SCAN", "program": "our DFT code", "energy_above_hull_meV_per_atom": 35, "magnetic_order": "none"}, "notes_on_the_results": {"notes": ["VASP then ran HSE06 on six of the defect's structures and on the perfect cell, with the atoms held. Those are the states that were stable in r²SCAN or might become so, with any other spin that lay lowest in PBEsol but that neither of the two could hold, and the hybrid hasn't tested any other charge. The valence-band top is the perfect cell's highest level, moved by r²SCAN's step from its k-point to the true top, and the gap of 2.4 eV is HSE06's by our DFT code.", "The study in r²SCAN has these doubts. The closed shell at a charge of −2 came out unstable beside a stable open one, from whose structure it wasn't started. So a lower form or spin of it may have been missed, and its energy and levels aren't settled. The hybrid ran only on its structures, so a level beside a charge of −2 isn't settled here either.", "As the Fermi level rises through the gap, the defect's charge goes from +1 to 0. (+1/0) lies 1.93 eV above the valence-band top and 0.44 eV below the conduction-band bottom. No negative state was found to be stable in the gap (though the crossing (0/−3) lies only 0.06 eV inside the conduction band).", "Counting from the valence-band top, the study from r²SCAN's energies, in the same gap, has (+1/0) at 1.72 eV; (0/−3) at 2.13 eV. Not all of that study's levels are settled.", "At a charge of +1, with five unpaired electrons and 96% of the atoms' spin on one Mn, it has 2 S at 2.37 Å and 2 Se at 2.47 Å, where Cu had 2 S at 2.26 Å and 2 Se at 2.39 Å. At a charge of 0, with four unpaired electrons and 97% of the atoms' spin on one Mn, it has 2 S at 2.31 to 2.34 Å and 2 Se at 2.44 to 2.47 Å, where Cu had 2 S at 2.26 Å and 2 Se at 2.39 Å.", "In HSE06 some of the charge is in a band at a charge of +2, so that state is left out.", "At a charge of +3 at least one starting structure didn't settle, or rearranged the whole cell, and is left out. Where Mn has a partly filled d or f shell, its levels are less sure, since its structures and spins come from semilocal functionals, and a hybrid too can misplace such a shell."]}, "run_times": {"this_property": ["Our DFT code, r²SCAN single point (8 atoms, 75 k-points): 12 s on 4 vCPUs (AMD EPYC).", "Our DFT code, HSE06 single point with band energies (8 atoms, 75 k-points, bands at 2 k-points): 49 s on 16 vCPUs (AMD EPYC).", "Our DFT code, r²SCAN single point with band energies (8 atoms, 150 k-points, bands at 4 k-points): 15 s on 4 vCPUs (AMD EPYC).", "Our DFT code, r²SCAN DFPT Γ-point phonons, permittivity and Born charges with their ground state (8 atoms, 120 k-points, further k-points of its own for the field's response): 44 s on 16 vCPUs (AMD EPYC).", "pydefect, finite-size charge corrections, 59 runs: 2 to 4 s each on 4 vCPUs, summing to 2.5 min.", "Its runs, timed or not, include those on the perfect crystal, and the semilocal search for the defect's structures."]}}